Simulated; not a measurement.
{"formula": "Ag3Zr3S8", "space_group": "R-3m", "property": "optical response and colour of a metal", "method": {"name": "r²SCAN", "program": "dft", "known_error": "In our tests on 21 metals, its reflectance near 633 nm missed the measured one by 4 percentage points in the median, but by 19 to 28 in copper, TiN and AuAl₂, and in an earlier test by 38 in VN."}, "notes": ["The spectrum is that of independent particles, without local fields or spin–orbit coupling. The free electrons' damping isn't calculated, but taken as 0.1 eV. The transitions between bands are smeared by 0.1 eV, and their lifetimes, which would smooth peaks and dips, are left out.", "A reflectance is a flat surface's at normal incidence, and the colour is that of its mirror reflection in daylight. They and ε are means over polarisations. The film is free-standing and has that mean ε, and the sunlight is AM1.5G. The sphere is far smaller than the wavelength, and a value for a range is a mean over photon energy.", "r²SCAN puts the filled d bands of Ag too high, so any transitions from them begin too low, in a true metal by some tenths of an eV.", "The lowest plasmon is taken as the first energy at which ε₁ rises through zero with an ε₂ under 2, or under 5 if that zero is sharp. The strongest peak of energy loss can lie far higher."], "structure": {"cell": {"a": 7.585, "c": 18.814}, "sites": [["Ag", "3a", 0, 0, 0], ["Ag", "6c", 0, 0, 0.3785], ["Zr", "9d", 0.5, 0, 0.5], ["S", "6c", 0, 0, 0.2427], ["S", "18h", 0.1555, 0.8445, 0.0907]], "relaxed_in": "r²SCAN", "starting_structure": "a calculated one from the Alexandria database"}, "values": {"unscreened_plasma_energy_of_free_electrons_eV": 1.67, "least_unscreened_plasma_energy_over_polarisations_eV": 1.52, "polarisation_of_plasmon_and_onset": "along c", "lowest_plasmon_eV": 0.78, "interband_onset_eV": null, "width_of_clear_window_above_plasmon_eV": 0.0, "reflectance_percent": {"450 nm": 36, "550 nm": 32, "633 nm": 29, "650 nm": 29}, "permittivity_at_633_nm": {"ε1": 9.6, "ε2": 4.7}, "interband_ε2": {"0.5 eV": 8.4, "0.75 eV": 2.5, "1 eV": 2.7, "1.25 eV": 3.5, "1.5 eV": 3.4, "2 eV": 5.0, "3 eV": 9.1, "5 eV": 5.6}, "colour_CIELAB": {"L*": 63, "a*": -1, "b*": -5, "C*": 5}, "sunlight_absorbed_by_an_opaque_piece_percent": 71, "daylight_through_a_10_nm_film_percent": 48, "width_of_hyperbolic_range_eV": 0.0, "absorption_of_a_small_sphere_in_water_um2_per_um3": {"400 to 700 nm": 11, "700 to 1350 nm": 3.5}, "mean_interband_ε2_from_800_to_2500_nm": 3.4}, "ground_state": {"method": "r²SCAN", "program": "dft", "energy_above_hull_meV_per_atom": 34, "magnetic_order": "none"}, "notes_on_the_results": {"notes": ["The free electrons' plasma energy is 1.67 eV (1.5 across c and 1.9 along c). The plasmon is given for light polarised along c, where the crystal conducts best. With the transitions between bands, the lowest plasmon lies at 0.78 eV, where that polarisation's ε₁ rises through zero and ε₂, with the free electrons' part, is 2.1. With such a loss a zero counts only if its width is under a fifth of its energy, and this one's width is 0.12 eV, which depends on the assumed damping. By axis, the lowest plasmons are: none under 8 eV (a zero at 0.59 eV is too damped) across c and 0.78 eV along c.", "Up to 8 eV, the mean ε₂ of the transitions between bands has local peaks of 11 at 2.8 eV and 8.2 at 6.3 eV. For light polarised along c, the ε₂ of the transitions between bands is already over 1 at 0.3 eV, the lowest energy that is looked at, so no onset is given. It is over 1 at the plasmon, so no clear window, in which it would stay under 1, opens there.", "At 633 nm, depending on the polarisation, it reflects 30% across c and 28% along c, a contrast of 3 points by the unrounded values.", "Between 0.5 and 5 eV, a small sphere of it in water absorbs with its most prominent peak at 3.48 eV, where its cross-section for each volume is 33 μm² per μm³ and ε is 1.6 + 5.3i for the polarisation that absorbs most. The sphere's plasmon needs ε₁ near −3.5 and a small ε₂.", "From 0.59 eV to 0.77 eV, ε₁ is negative for one polarisation and positive for another, and that is the widest of several such stretches. But to count as hyperbolic it has to be larger in size than ε₂ in both, and no such range is 0.05 eV wide. Within that stretch it comes nearest at 0.70 eV, where ε is 3.6 + 3.8i across c and −3.1 + 3.2i along c."]}, "run_times": {"this_property": ["r²SCAN single point with independent-particle optics (14 atoms, 6×6×6 k-mesh, 174 bands, k·p interpolation between the k-points): 2.4 min on 4 vCPUs (Intel Xeon)."]}}